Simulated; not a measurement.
{"formula": "MgGeN2", "space_group": "Cm", "property": "point defect", "of": {"defect": "Ge on Mg's site", "site": ["Mg", "2a", 0, 0, 0]}, "method": {"name": "DD-RSH-CAM supercell at one k-point, with the atoms held where r²SCAN left them after a search in PBEsol, and corrected for its size", "program": "VASP 6.6.1, with our DFT code for the band gap and the permittivities, and pydefect 0.10.1 for the correction"}, "notes": ["Charges from +2 to 0 were calculated, in a supercell of 80 atoms whose images lie 10.5 Å apart. There, at one mean-value k-point, away from Γ, VASP relaxed twelve defect structures with PBEsol, and then, with r²SCAN, the best at each charge that the defect held. A relaxation stops, often at its first step in the second functional, once it is predicted to gain under 4 meV more in the first or 8 meV in the second, and that gain is counted. One that runs out of steps may have up to 50 meV left. The size correction (after Kumagai and Oba) uses a static permittivity of 7.8 to 10.1 by axis. Of two sites it is on the one that is lowest at a charge of +2, by 0.27 eV in PBEsol. Its other charges were started only there, and on another site its levels may differ.", "VASP then ran DD-RSH-CAM on four of the defect's structures and on the perfect cell, with the atoms held. Those are the states that were stable in r²SCAN or might become so, and the hybrid hasn't tested any other charge. The valence-band top is the perfect cell's highest level, moved by r²SCAN's step from its k-point to the true top, and the gap of 3.4 eV is DD-RSH-CAM's by our DFT code. DD-RSH-CAM's share of exact exchange falls from 100% at short range to 20% at long range, which is the inverse of the crystal's electronic permittivity, and is half way between at 0.3 Å.", "Only the nearest neighbours are listed, so longer bonds may be left out.", "The remaining notes are on the crystal's structure and ground state.", "The gap in r²SCAN is typically 20 to 30% too narrow, by our tests."], "caution": "Some of these results are doubtful; see the notes after them.", "structure": {"cell": {"a": 10.547, "b": 3.149, "c": 5.738, "beta": 98.56}, "sites": [["Mg", "2a", 0, 0, 0], ["Mg", "2a", 0.2491, 0, 0.7536], ["Ge", "2a", 0.4955, 0, 0.5144], ["Ge", "2a", 0.7463, 0, 0.2661], ["N", "2a", 0.2004, 0, 0.0944], ["N", "2a", 0.4428, 0, 0.7956], ["N", "2a", 0.6728, 0, 0.5405], ["N", "2a", 0.9296, 0, 0.3325]], "relaxed_in": "r²SCAN", "starting_structure": "a calculated one from the Alexandria database"}, "values": {"host_band_gap_eV": 3.4, "stable_charges": [2, 1, 0], "further_charges_may_be_stable": true, "transition_levels": [{"charges": "+2/+1", "above_valence_band_eV": 3.02, "below_conduction_band_eV": 0.37}, {"charges": "+1/0", "above_valence_band_eV": null, "below_conduction_band_eV": null}]}, "ground_state": {"method": "r²SCAN", "program": "our DFT code", "energy_above_hull_meV_per_atom": 99, "magnetic_order": "none"}, "notes_on_the_results": {"notes": ["A carrier that is widely spread in r²SCAN isn't shown to be localised in the hybrid. In so small a cell its exchange with itself and the size correction then make its level too deep, so that isn't settled.", "As the Fermi level rises through the gap, the defect's charge goes from +2 to +1, then 0. (+2/+1) lies 3.02 eV above the valence-band top and 0.37 eV below the conduction-band bottom. (+1/0) isn't settled, and came out 3.10 eV above the valence-band top and 0.29 eV below the conduction-band bottom. No negative state was found to be stable in the gap.", "Counting from the valence-band top, the study from r²SCAN's energies, in HSE06's gap of 2.8 eV, has (+2/+1) at 2.20 eV; (+1/0) not settled. That puts (+2/+1) 0.56 eV below HSE06's conduction-band bottom. That study's energy at a charge of +1 isn't plain r²SCAN's, whose self-interaction tends to spread a carrier. The trapped electron's energy is taken from its orbital, as calculated in the same structure without that carrier. Not all of that study's levels are settled.", "At a charge of +2, it has 4 N at 1.86 to 2.01 Å, where Mg had 4 N at 2.00 to 2.15 Å. At a charge of +1, with one unpaired electron and 55% of the atoms' spin on one Ge and one N, it has 4 N at 1.89 to 2.34 Å, where Mg had 4 N at 2.00 to 2.15 Å. At a charge of 0, it has 3 N at 1.94 to 2.19 Å, where Mg had 4 N at 2.00 to 2.15 Å (of which 1 N is now 2.48 Å away), and lies 0.3 Å off the site.", "At a charge of +2, DD-RSH-CAM leaves a force of 0.7 eV/Å, net of any in the perfect cell, on an atom, so that state might gain up to some tenths of an eV by relaxing. With self-interaction taken out, the study in r²SCAN traps an electron 0.56 eV from the conduction-band bottom, at a charge of +1. Methods can differ by half an eV or more on such a carrier, even on one structure.", "No run was made at a negative charge, since the search stops where PBEsol shows no level of the defect's own for more electrons, so such a state isn't ruled out.", "The remaining notes are on the crystal's structure and ground state.", "The crystal lies 99 meV per atom above another structure of this formula, one from the Materials Project in space group Pna2_1."], "on_the_method": {"known_error": "This sort of defect wasn't checked systematically, but donors' levels deeper than 0.1 eV were 0.4 eV from measured ones on average, and anion vacancies' 0.2 eV."}}, "run_times": {"this_property": ["Our DFT code, r²SCAN DFPT permittivity and Born charges with their ground state (8 atoms, 160 k-points, further k-points of its own for the field's response): 24 s on 16 vCPUs (AMD EPYC).", "Our DFT code, RPA@r²SCAN dielectric matrix at one q-point with its ground state (8 atoms, 9 k-points, 846 empty bands, 150 eV screening cutoff): 16 s on 4 vCPUs (Intel Xeon).", "Our DFT code, DD-RSH-CAM single point (8 atoms, 96 k-points): 13 min on 16 vCPUs (Intel Xeon).", "Our DFT code, DD-RSH-CAM's screened stand-in single point with band energies (8 atoms, 96 k-points, bands at 2 k-points): 12 min on 16 vCPUs (Intel Xeon).", "Our DFT code, r²SCAN single point (8 atoms, 96 k-points): 9 s on 4 vCPUs (Intel Xeon).", "Our DFT code, HSE06 single point with band energies (8 atoms, 96 k-points, bands at 2 k-points): 14 min on 16 vCPUs (Intel Xeon).", "Our DFT code, r²SCAN single point with band energies (8 atoms, 225 k-points, bands at 4 k-points): 12 s on 4 vCPUs (Intel Xeon).", "Our DFT code, r²SCAN DFPT Γ-point phonons, permittivity and Born charges with their ground state (8 atoms, 160 k-points, further k-points of its own for the field's response): 42 s on 16 vCPUs (Intel Xeon).", "pydefect, finite-size charge corrections, 16 runs: 2 to 5 s each on 4 vCPUs (AMD EPYC), summing to 37 s.", "Its runs, timed or not, include those on the perfect crystal, and the semilocal search for the defect's structures."]}}